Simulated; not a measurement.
{"formula": "MnTi(BO3)2", "space_group": "R-3", "property": "Bader charges", "method": {"name": "r²SCAN+U (U = 1.7 eV on Mn and 1.4 eV on Ti), with Bader's analysis of the density", "program": "our DFT code", "known_error": "In our tests on over 100 crystals, our DFT code's and VASP's mean charges of an element differed by 0.01 e in the median, and by about 0.3 e at most, in perchlorates, where our DFT code's match a calculation with all the electrons."}, "notes": ["A Bader charge is not an oxidation state: in a salt it's usually smaller, and in an alloy it also counts how the atoms share the space.", "Our own script averages the atoms' charges, and gives any maximum of the density on a bond between two like atoms of a non-metal or metalloid to those atoms.", "The remaining notes are on the crystal's structure and ground state.", "In our tests on oxides of divalent Mn or Ni, the gap in r²SCAN with a U was mostly too narrow, by up to 1.8 eV.", "r²SCAN+U can choose the wrong magnetic order, or give one to a crystal that really has none."], "caution": "The crystal's structure or ground state is in some doubt; see the notes after the results.", "structure": {"cell": {"a": 4.715, "c": 14.923}, "sites": [["Mn", "3a", 0, 0, 0], ["Ti", "3b", 0, 0, 0.5], ["B", "6c", 0, 0, 0.2437], ["O", "18f", 0.027, 0.3044, 0.2444]], "relaxed_in": "r²SCAN+U (U = 1.7 eV on Mn and 1.4 eV on Ti)", "starting_structure": "a calculated one from the Open Quantum Materials Database"}, "values": {"mean_charges_e": {"Mn": 1.62, "Ti": 2.46, "B": 2.42, "O": -1.49}, "mean_basin_volumes_Å3": {"Mn": 9.9, "Ti": 6.8, "B": 1.5, "O": 12.7}}, "ground_state": {"method": "r²SCAN+U", "program": "our DFT code", "energy_above_hull_meV_per_atom": 4, "magnetic_order": "antiferromagnetic", "kind_of_order_is_decided_in_this_method": false}, "notes_on_the_results": {"notes": ["The remaining notes are on the crystal's structure and ground state.", "The magnetic order is undecided, since the lowest states are too close to rank with confidence.", "The gap depends on the order: in r²SCAN+U and on the same k-points, another state, with a net moment of 5.0 μB per formula unit, has a gap that is 0.14 eV narrower."]}, "run_times": {"this_property": ["Our DFT code, r²SCAN+U single point with Bader charges (20 atoms, 256 k-points, spin-polarised): 37 s on 16 vCPUs (AMD EPYC)."]}}